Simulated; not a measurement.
{"material": "Pnma GeSe(001) on Pnma MoO₃(100)", "family": "junctions of semiconductors and insulators", "design": {"substrate": "MoO3", "film": "GeSe", "fit": 1}, "method": "One abrupt interface between two stoichiometric slabs in vacuum, at 0 K, with the film strained to the substrate. Indices are on the axes of each space group's standard setting. Each crystal was relaxed beforehand in r²SCAN+rVV10 in VASP. The learned potential PET-MAD ranked its faces and endings, and with D3 chose the arrangement, and but for magnetic metals and some other magnets set the film's thinning and inner displacements and each slab's far face, which DFT holds as they are. r²SCAN+rVV10 in our DFT code (PAW, 480 eV, dipole correction) relaxed up to 6 Å on each side of the interface, and the same atoms of each slab alone, for up to three pairs of endings. The values are those of the pair with the highest work of separation less the cost of its two cuts, which is the potential's less what the bare slabs gain in DFT. Band edges are those of the unstrained bulk crystals in HSE06, plus any spin–orbit shift from r²SCAN in VASP, lined up by the atoms' potentials in each slab's middle, and followed to the interface along any field there.", "check_against_measurements": {"summary": "The valence offsets were compared with published measurements on 103 pairs, whatever face was measured, and the conduction offsets on 40, many of them derived from measured gaps. They were 0.91 and 0.93 eV off (root mean square). Half of the valence offsets were within 0.38 eV, but 19 missed by over 1 eV, and the worst by 3.9 eV. Sorted afterwards, those with a face that is said to be made neutral by a partly filled plane, or with a warning of a field, did no better than predicting no change, and those with a gap of over 6 eV were about 1.2 eV off. The work and the dipole are unchecked. About a fifth of the library was added after this comparison: most of its magnets, ordered alloys and semimetals, every crystal of over 24 atoms, and those with Pr, Nd or a noble gas.", "properties": {"valence offset": {"bar": "missed, with a mean error in a change of 0.92 eV, against a bar of 0.35 and 1.76 for predicting no change", "least_change_taken_as_resolved": "0.95 eV"}, "conduction offset": {"bar": "missed, with a mean error in a change of 0.70 eV, against a bar of 0.35 and 1.42 for predicting no change", "least_change_taken_as_resolved": "0.95 eV"}}}, "warnings": ["Nothing tests how far the two crystals would react in time, or whether this interface could be grown. Other faces, endings or oxygen contents can give very different values."], "caution": "Some of these results are doubtful; see the notes after them.", "substrate": {"formula": "MoO3", "space_group": "Pnma", "lattice_lengths_A": [13.616, 3.687, 3.901], "face": "(100)", "cells_in_the_ending": 1, "outer_planes_before_relaxing": "O, MoO at 1.8 Å, O at 2.2 Å", "on_the_relaxed_bare_face": "each element's outermost atom lies at a depth of 0.0 Å for O and 1.7 Å for Mo", "hse06_gap_eV": 3.2, "r2scan_rvv10_gap_without_spin_orbit_coupling_eV": 2.25, "spin_orbit_coupling_included": true, "bare_ionisation_energy_eV": 9.57, "bare_electron_affinity_eV": 6.37}, "film": {"formula": "GeSe", "space_group": "Pnma", "lattice_lengths_A": [10.904, 3.785, 4.571], "face": "(001)", "cells_in_the_ending": 1, "outer_planes_before_relaxing": "Ge, Se₂ at 1.8 Å, Ge at 2.3 Å", "on_the_relaxed_bare_face": "each element's outermost atom lies at a depth of 0.0 Å for Ge and 1.2 Å for Se", "note": "The lattice lengths are the unstrained crystal's, and the bare levels the strained film's.", "hse06_gap_eV": 1.33, "r2scan_rvv10_gap_without_spin_orbit_coupling_eV": 1.04, "spin_orbit_coupling_included": true, "bare_ionisation_energy_eV": 4.84, "bare_electron_affinity_eV": 3.5}, "fit": "1 cell of GeSe(001) on 3 of MoO₃(100), with [010] along [001], in 43.2 Å² and 112 atoms; the film is strained by +3.1% and +1.4% in the plane and −3.3% along its normal", "values": {"valence_offset_eV": 3.1, "conduction_offset_eV": 1.23, "work_of_separation_J_per_m2": 0.33, "shortest_distance_across_A": 2.73, "interface_dipole_eV": -1.64, "alignment": "staggered (type II), with the lower conduction edge in MoO₃ and the higher valence edge in GeSe"}, "standard_errors": {"valence_offset_eV": 0.2, "conduction_offset_eV": 0.2, "interface_dipole_eV": 0.2}, "definitions": {"valence_offset_eV": "The film's valence edge less the substrate's.", "conduction_offset_eV": "The film's conduction edge less the substrate's.", "work_of_separation_J_per_m2": "The energy to part the interface into two relaxed slabs, with the film still strained.", "shortest_distance_across_A": "The shortest distance between an atom of the substrate and one of the film.", "interface_dipole_eV": "How far joining raises the film's levels against the substrate's, from where a common vacuum level puts them.", "standard_errors": "Rough allowances for tied endings, a field in a slab, charge in r²SCAN's bands or a semimetal's gap on the k-mesh. They aren't statistical, and leave out the method's own error."}, "search": ["the learned potential PET-MAD, with D3's dispersion, relaxed 32 placings, and has a work of separation of 0.42 J/m² for this one", "MoO₃ ends, before relaxing and in one cell of its face, in O, MoO at 1.8 Å, O at 2.2 Å", "GeSe ends, before relaxing and in one cell of its face, in Ge, Se₂ at 1.8 Å, Ge at 2.3 Å"], "other_endings": [], "bonding": "shortest distance across 2.73 Å (Ge–O, the film's atom first); contacts within 1.17 times their covalent radii and 0.7 Å of both atoms' shortest: none", "structure": {"cell_A": [[0.0, 3.901, 0.0], [-11.061, 0.0, 0.0], [0.0, 0.0, 57.6]], "symbols": "O Mo O O O O Mo O O Mo O O O O Mo O O Mo O O O O Mo O O Mo O O O O Mo O O Mo O O O O Mo O O Mo O O O O Mo O O Mo O O O O Mo O O Mo O O O O Mo O O Mo O O O O Mo O Ge Se Se Ge Ge Se Se Ge Ge Se Se Ge Ge Se Se Ge Ge Se Se Ge Ge Se Se Ge Ge Se Se Ge Ge Se Se Ge Ge Se Se Ge Ge Se Se Ge", "substrate_atoms": 72, "positions_from_the_learned_potential_A": [[-6.45, 0.11, 7.01], [-6.45, 0.28, 8.66], [-6.46, 2.02, 8.88], [-4.61, 3.89, 9.21], [-6.46, 0.0, 11.04], [-4.61, 1.88, 11.34], [-4.61, 3.61, 11.57], [-4.61, 3.77, 13.24], [-6.45, 1.82, 13.83], [-6.45, 1.65, 15.5], [-6.45, 3.82, 15.72], [-4.61, 1.95, 16.03], [-6.45, 1.95, 17.85], [-4.61, 0.08, 18.15], [-4.61, 2.25, 18.38], [-4.61, 2.08, 20.04], [-6.45, 0.13, 20.64], [-6.46, 0.28, 22.29], [-6.45, 2.01, 22.56], [-4.62, 3.89, 22.9], [-6.45, 3.88, 24.81], [-4.59, 1.86, 25.05], [-4.61, 3.59, 25.19], [-4.5, 3.78, 26.89], [-2.77, 0.11, 7.01], [-2.77, 0.28, 8.66], [-2.77, 2.02, 8.88], [-0.93, 3.89, 9.21], [-2.77, 0.0, 11.04], [-0.93, 1.88, 11.34], [-0.92, 3.61, 11.57], [-0.92, 3.77, 13.24], [-2.77, 1.82, 13.83], [-2.77, 1.65, 15.5], [-2.77, 3.82, 15.72], [-0.92, 1.95, 16.03], [-2.77, 1.95, 17.85], [-0.92, 0.08, 18.15], [-0.92, 2.25, 18.38], [-0.92, 2.08, 20.04], [-2.77, 0.13, 20.64], [-2.76, 0.27, 22.3], [-2.77, 2.01, 22.54], [-0.91, 3.89, 22.88], [-2.77, 3.89, 24.67], [-0.94, 1.87, 25.02], [-0.93, 3.6, 25.22], [-0.99, 3.79, 26.9], [-10.14, 0.11, 7.01], [-10.14, 0.28, 8.66], [-10.14, 2.02, 8.88], [-8.3, 3.89, 9.21], [-10.14, 0.0, 11.04], [-8.3, 1.88, 11.34], [-8.3, 3.61, 11.57], [-8.3, 3.77, 13.24], [-10.14, 1.82, 13.83], [-10.14, 1.65, 15.5], [-10.14, 3.82, 15.72], [-8.3, 1.95, 16.03], [-10.14, 1.95, 17.85], [-8.3, 0.08, 18.15], [-8.3, 2.25, 18.38], [-8.3, 2.08, 20.04], [-10.14, 0.13, 20.64], [-10.13, 0.28, 22.29], [-10.13, 2.01, 22.56], [-8.29, 3.89, 22.88], [-10.14, 3.89, 24.8], [-8.29, 1.87, 25.1], [-8.3, 3.61, 25.33], [-8.31, 3.77, 27.0], [-8.87, 1.79, 50.59], [-7.88, 3.74, 49.23], [-0.03, 1.78, 49.37], [-5.34, 3.74, 48.82], [-10.79, 3.73, 47.69], [-5.56, 1.79, 47.17], [-2.22, 3.74, 47.16], [-8.09, 1.79, 46.56], [-2.46, 1.79, 45.48], [-7.79, 3.74, 44.9], [-11.04, 1.79, 44.85], [-5.29, 3.73, 44.38], [-10.82, 3.74, 43.15], [-5.51, 1.79, 42.68], [-2.26, 3.75, 42.63], [-8.01, 1.8, 42.17], [-2.48, 1.81, 40.94], [-7.79, 3.74, 40.47], [-11.04, 1.79, 40.43], [-5.29, 3.73, 39.96], [-10.82, 3.74, 38.73], [-5.51, 1.79, 38.26], [-2.26, 3.75, 38.21], [-8.01, 1.8, 37.74], [-2.48, 1.81, 36.52], [-7.79, 3.74, 36.05], [-11.04, 1.79, 36.0], [-5.29, 3.73, 35.53], [-10.82, 3.74, 34.31], [-5.51, 1.79, 33.84], [-2.25, 3.74, 33.91], [-8.01, 1.79, 33.2], [-2.5, 1.79, 32.18], [-7.79, 3.74, 31.53], [-11.05, 1.8, 31.61], [-5.29, 3.74, 30.98], [-10.94, 3.75, 29.89], [-5.56, 1.79, 29.32], [-2.4, 3.74, 29.75], [-3.25, 1.78, 28.24]], "relaxed_positions_A": [[-6.45, 0.11, 7.01], [-6.45, 0.28, 8.66], [-6.46, 2.02, 8.88], [-4.61, 3.89, 9.21], [-6.46, 0.0, 11.04], [-4.61, 1.88, 11.34], [-4.61, 3.61, 11.57], [-4.61, 3.77, 13.24], [-6.45, 1.82, 13.83], [-6.45, 1.65, 15.5], [-6.45, 3.82, 15.72], [-4.61, 1.95, 16.03], [-6.45, 1.95, 17.85], [-4.61, 0.08, 18.15], [-4.61, 2.25, 18.38], [-4.61, 2.08, 20.04], [-6.45, 0.13, 20.64], [-6.46, 0.3, 22.3], [-6.45, 2.03, 22.52], [-4.61, 3.91, 22.85], [-6.45, 3.89, 24.66], [-4.61, 1.87, 24.99], [-4.61, 3.61, 25.15], [-4.58, 3.78, 26.84], [-2.77, 0.11, 7.01], [-2.77, 0.28, 8.66], [-2.77, 2.02, 8.88], [-0.93, 3.89, 9.21], [-2.77, 0.0, 11.04], [-0.93, 1.88, 11.34], [-0.92, 3.61, 11.57], [-0.92, 3.77, 13.24], [-2.77, 1.82, 13.83], [-2.77, 1.65, 15.5], [-2.77, 3.82, 15.72], [-0.92, 1.95, 16.03], [-2.77, 1.95, 17.85], [-0.92, 0.08, 18.15], [-0.92, 2.25, 18.38], [-0.92, 2.08, 20.04], [-2.77, 0.13, 20.64], [-2.76, 0.3, 22.3], [-2.77, 2.03, 22.52], [-0.92, 3.91, 22.84], [-2.77, 3.89, 24.64], [-0.93, 1.88, 24.99], [-0.92, 3.63, 25.18], [-0.89, 3.8, 26.85], [-10.14, 0.11, 7.01], [-10.14, 0.28, 8.66], [-10.14, 2.02, 8.88], [-8.3, 3.89, 9.21], [-10.14, 0.0, 11.04], [-8.3, 1.88, 11.34], [-8.3, 3.61, 11.57], [-8.3, 3.77, 13.24], [-10.14, 1.82, 13.83], [-10.14, 1.65, 15.5], [-10.14, 3.82, 15.72], [-8.3, 1.95, 16.03], [-10.14, 1.95, 17.85], [-8.3, 0.08, 18.15], [-8.3, 2.25, 18.38], [-8.3, 2.08, 20.04], [-10.14, 0.13, 20.64], [-10.14, 0.3, 22.3], [-10.14, 2.03, 22.52], [-8.3, 3.91, 22.83], [-10.14, 3.89, 24.65], [-8.29, 1.88, 25.0], [-8.3, 3.64, 25.21], [-8.31, 3.79, 26.88], [-8.85, 1.8, 50.61], [-7.87, 3.75, 49.25], [-0.01, 1.79, 49.39], [-5.32, 3.75, 48.84], [-10.78, 3.74, 47.71], [-5.55, 1.8, 47.19], [-2.2, 3.75, 47.18], [-8.07, 1.8, 46.58], [-2.44, 1.8, 45.5], [-7.77, 3.75, 44.92], [-11.03, 1.8, 44.87], [-5.28, 3.74, 44.4], [-10.8, 3.75, 43.17], [-5.49, 1.8, 42.7], [-2.24, 3.76, 42.66], [-8.0, 1.81, 42.19], [-2.46, 1.82, 40.96], [-7.77, 3.75, 40.5], [-11.03, 1.8, 40.45], [-5.28, 3.74, 39.98], [-10.8, 3.75, 38.75], [-5.49, 1.8, 38.28], [-2.24, 3.76, 38.23], [-8.0, 1.81, 37.76], [-2.46, 1.82, 36.54], [-7.77, 3.75, 36.07], [-11.03, 1.8, 36.02], [-5.28, 3.74, 35.55], [-10.8, 3.75, 34.33], [-5.49, 1.8, 33.86], [-2.23, 3.75, 33.86], [-7.99, 1.8, 33.22], [-2.5, 1.8, 32.18], [-7.77, 3.75, 31.52], [-11.03, 1.8, 31.59], [-5.28, 3.75, 31.02], [-10.93, 3.75, 29.88], [-5.55, 1.8, 29.34], [-2.43, 3.75, 29.76], [-3.26, 1.79, 28.28]], "largest_force_eV_per_A": 0.058}, "notes_on_the_results": {"warnings": ["In r²SCAN's narrower gaps the two crystals' bands overlap, so charge that passes between them may make the offsets too small.", "The calculated cell of GeSe differs in shape from its measured one by over 5%, so the fit and the strains may not be the real crystal's."]}, "run_times": ["structure search with the learned potential PET-MAD and D3 (112 atoms): 221 s on 16 vCPUs (Intel Xeon).", "r²SCAN+rVV10 potentials and edges of a bulk crystal in our DFT code, 2 runs (8 to 16 atoms): 6 to 7 s each on 16 vCPUs (AMD EPYC).", "HSE06 band edges of a bulk crystal in our DFT code, 2 runs (8 to 16 atoms): 10 to 13 s each on 16 vCPUs (AMD EPYC, Intel Xeon).", "r²SCAN+rVV10 relaxation of a slab in our DFT code, 3 runs (40 to 112 atoms): 57 to 397 s each on 16 vCPUs (AMD EPYC).", "r²SCAN+rVV10 single point of a slab in our DFT code, 3 runs (40 to 112 atoms): 30 to 159 s each on 16 vCPUs (AMD EPYC)."]}